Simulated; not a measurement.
{"formula": "HfCuSn2", "space_group": "P4/nmm", "property": "Bader charges", "method": {"name": "r²SCAN, with Bader's analysis of the density", "program": "our DFT code", "known_error": "In our tests on over 100 crystals, our DFT code's and VASP's mean charges of an element differed by 0.01 e in the median, and by about 0.3 e at most, in perchlorates, where our DFT code's match a calculation with all the electrons."}, "notes": ["Sites are numbered by element in the order of the structure's list, and are given only where an element's atoms differ by 0.05 e or more.", "A Bader charge is not an oxidation state: in a salt it's usually smaller, and in an alloy it also counts how the atoms share the space.", "Our own script averages the atoms' charges, and gives any maximum of the density on a bond between two like atoms of a non-metal or metalloid to those atoms.", "Electrons between the atoms, as in an electride, count as an atom's unless the density has a maximum there.", "The values leave out spin–orbit coupling.", "The remaining notes are on the crystal's structure and ground state.", "r²SCAN puts grey tin, the reference for Sn, about 0.1 eV per atom too far below white tin, the metal (against the real difference in Mehl et al., arXiv:2010.07168). So a metal's formation energy can be about 0.1 eV too high for each Sn atom, as our fit to measured intermetallics also finds, with a wide scatter. That changes its energy above the hull only where elemental Sn is a competing phase."], "values": {"mean_charges_e": {"Hf": 1.4, "Cu": -0.37, "Sn": -0.51}, "charges_of_unlike_sites_e": {"Sn1": -0.49, "Sn2": -0.54}, "mean_basin_volumes_Å3": {"Hf": 16.1, "Cu": 14.7, "Sn": 24.1}}, "structure": {"origin_choice": 2, "cell": {"a": 4.153, "c": 9.149}, "sites": [["Hf", "2c", 0.25, 0.25, 0.2479], ["Cu", "2a", 0.75, 0.25, 0], ["Sn", "2b", 0.75, 0.25, 0.5], ["Sn", "2c", 0.25, 0.25, 0.8263]], "relaxed_in": "r²SCAN", "starting_structure": "a guess, made by putting other elements into another crystal's structure, and relaxing or resizing it with learned potentials"}, "ground_state": {"method": "r²SCAN", "program": "our DFT code", "energy_above_hull_meV_per_atom": 22, "magnetic_order": "none"}, "run_times": {"this_property": ["Our DFT code, r²SCAN single point with Bader charges (8 atoms, 576 k-points): 17 s on 4 vCPUs (AMD EPYC)."]}}